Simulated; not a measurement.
{"material": "amorphous Al₆₉Si₂₃Ca₈ oxide", "nominal_atomic_percent": {"Al": 26.8, "Ca": 3.11, "O": 61.17, "Si": 8.93}, "how_its_cells_were_made": "The learned potential PET-MAD-S 1.6 cooled 6 melts of about 100 atoms (starting temperature 3500 to 4000 K) at 77 to 89 K/ps, with its pressure corrected to DFT's, to 45% of their starting temperature, and then to 300 K in a few ps. VASP, in r²SCAN+rVV10 without spin, then relaxed each glass's atoms and volume at 0 K. Springs kept the hot anions from pairing. So fast a quench leaves more disorder than a real glass has, and the composition may really crystallise or unmix.", "cells": 6, "density": {"method": "The volume that VASP's r²SCAN+rVV10 gave after the learned potential's quench.", "known_error": "It was 4% from the measured density (root mean square) in 45 oxide glasses and dense films.", "g_per_cm3": 2.95}, "thermal_conductivity": {"method": "Calculated by the harmonic theory of Allen and Feldman, in r²SCAN+rVV10 without spin, by our plane-wave PAW DFT code. That relaxed each cell's atoms again at its volume, to 0.003 eV/Å, and found its force constants by perturbation theory, at 500 eV and Γ. They were interpolated to 4×4×4 wavevectors, with the long-ranged forces of the Born charges. A mode's diffusivity sums its couplings to the others by the heat flux, and we gave that sum's delta function a Gaussian's standard deviation of 1.4 to 1.5 meV, which is four spacings of the lower half of the modes. The modes have Bose–Einstein statistics, and the structure is frozen at every temperature. Anharmonicity, the long free paths of sound waves, any electrons' heat and a film's interfaces are left out.", "known_error": "It usually reads low, and it failed its check on films. For about 55 bulk oxide glasses at room temperature, it gave a median 0.8 of the measured value, and 0.65 to 1.1 for eight in ten. About a quarter of those were measured as diffusivities, which we multiplied by our own heat capacities. For 19 oxide and nitride films the median was 0.8 too, but that range was 0.5 to 1.6, and it predicted the changes between one laboratory's films no better than assuming none. In–Zn and In–Ga–Zn oxides read 0.45 to 0.75, and no oxide of Hf or Zr could be checked. Other temperatures are nearly unchecked, and the cold values can be much lower still, as Si₃N₄'s was at 100 K.", "numerical_tests": "In tests on three to fourteen oxide cells each, other k-points, a higher cutoff or HSE06 moved the value at 300 K by under 2%. Twice the atoms moved Al₂O₃'s by 2%, and SiO₂'s by −1 ± 8%. VASP's force constants, with our own sum, agreed within 3% in two cells.", "cautions": ["Some of these results are doubtful; see the notes after them."], "at_300_k_w_per_m_k": 1.21, "its_standard_error_over_the_cells": 0.02, "by_cell_at_300_k_w_per_m_k": {"1": 1.24, "2": 1.19, "3": 1.19, "4": 1.15, "5": 1.28, "6": 1.23}, "thermal_diffusivity_at_300_k_mm2_per_s": 0.535, "by_temperature_w_per_m_k": {"100 K": 0.504, "150 K": 0.767, "200 K": 0.963, "250 K": 1.11, "300 K": 1.21, "400 K": 1.35, "500 K": 1.43, "600 K": 1.48}, "notes_on_the_results": {"cautions": ["In cell 1, some interpolated modes away from Γ are imaginary, and are left out."]}}, "minimum_thermal_conductivity": {"method": "Cahill and Pohl's formula, for comparison, with the speeds of sound from Voigt's averages of VASP's r²SCAN+rVV10 elastic constants. For those a learned potential proposed how the ions follow a strain.", "known_error": "For about 75 oxides and nitrides, the value at 300 K was a median 1.0 times the measured one, and 0.7 to 1.6 for eight in ten. Such cells' Young's moduli average about a fifth under the measured ones, so the speeds are probably a tenth low.", "longitudinal_and_transverse_speeds_km_per_s": [7.0, 3.97], "at_300_k_w_per_m_k": 1.3, "at_high_temperature_w_per_m_k": 1.6}, "thermodynamics": {"method": "Our harmonic sums over the same r²SCAN+rVV10 modes of our DFT code, at constant volume.", "known_error": "They weren't checked against measurements. They leave out anharmonicity, expansion, the glass transition and the configurational entropy.", "heat_capacity_j_per_g_k": {"100 K": 0.241, "150 K": 0.408, "200 K": 0.552, "250 K": 0.671, "300 K": 0.766, "400 K": 0.902, "500 K": 0.987, "600 K": 1.04}, "vibrational_entropy_at_300_k_j_per_k_and_mole_of_atoms": 13.8, "zero_point_energy_mev_per_atom": 92.7}, "vibrations": {"method": "Our sums over the same harmonic r²SCAN+rVV10 modes and Allen–Feldman diffusivities of our DFT code, with the cells pooled. A participation ratio is 1 where all atoms share a mode's energy equally.", "known_error": "They weren't checked against measurements. In four cells of various glasses, VASP's wavenumbers agreed within about 5 cm⁻¹ (root mean square). So small a cell describes the lowest band poorly, and overstates a localised mode's participation ratio.", "columns": ["per cent of the modes", "their mean diffusivity in mm²/s", "per cent of the conductivity at 300 K", "their mean participation ratio at Γ", "per cent of the infrared intensity at Γ, by the Born charges of every cell"], "by_wavenumber_per_cm": {"0 to 100": [3.3, 1.111, 10.6, 0.36, 0.4], "100 to 200": [11.9, 0.704, 23.3, 0.44, 2.0], "200 to 300": [14.3, 0.614, 22.9, 0.48, 3.8], "300 to 400": [14.2, 0.526, 17.4, 0.48, 8.5], "400 to 500": [12.1, 0.459, 11.2, 0.47, 10.8], "500 to 600": [9.7, 0.376, 6.2, 0.41, 11.7], "600 to 700": [9.5, 0.312, 4.1, 0.36, 13.0], "700 to 800": [7.6, 0.247, 2.1, 0.26, 14.3], "800 to 900": [5.9, 0.212, 1.1, 0.16, 13.7], "900 to 1000": [5.8, 0.167, 0.6, 0.13, 9.8], "1000 to 1100": [4.0, 0.17, 0.3, 0.09, 7.2], "1100 to 1200": [1.6, 0.158, 0.1, 0.05, 4.3], "1200 to 1300": [0.1, 0.065, 0.0, 0.02, 0.4]}}, "dielectric_response": {"method": "Perturbation theory in r²SCAN+rVV10 by our DFT code, on a shifted 2×2×2 mesh, with the ions' part from the harmonic modes at Γ. One soft mode can dominate that part in a cell, so these are medians over every cell.", "known_error": "These weren't themselves checked against measurements. In 356 oxide cells both constants were a median 2% above those of a method in VASP, whose static constant erred by about 25% against measured oxides. That one was 1.6 to 1.8 times too high for five of nine films with much La or Zr, and only 0.4 to 0.6 of the four highest measured constants, those of Nb₂O₅, SrTa₂O₆, LaLuO₃ and a bismuth borate.", "electronic_dielectric_constant": 2.67, "static_dielectric_constant": 7.65, "mean_born_charges_e": {"Al": 2.74, "Ca": 2.37, "O": -1.77, "Si": 3.13}}, "run_times": ["r²SCAN+rVV10 relaxation, perturbation theory with a field and Allen–Feldman sums in our DFT code, 6 runs (98 to 103 atoms): 319 to 398 s each on 16 vCPUs (AMD EPYC)."]}